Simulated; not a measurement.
{"material": "Au(111) on La₂SiO₅(−101) (X1 oxyorthosilicate structure)", "family": "metal films on oxides and halides", "design": {"metal": "Au(111)", "substrate": "La2SiO5(-101)"}, "interface": "Au(111) on La₂SiO₅(−101) (X1 oxyorthosilicate structure)", "metal_structure": "fcc", "model": "A clean film on a clean face, at 0 K. It is strained to a common cell with at least six of its atoms to a layer, and never to a smaller one or a multiple of that, even where the two lattices match, so it usually meets the face at many different sites. The work of adhesion is the work to part them, or twice the metal's surface energy if that is less. The contact angle follows from it by the Young–Dupré equation.", "method": "r²SCAN+rVV10 with PAW at 450 eV, in the DFT code. The learned potential PET-MAD searched for the face's reconstruction and the film's placing, and DFT relaxed the lowest that it found, with the ceramic's lower half held and the film's outer layers rigid. There is no dipole correction. Each material's crystal and surface energy, and an insulator's band edges, were calculated once beforehand, and aren't among this design's timed runs.", "check_against_measurements": {"summary": "The work of adhesion was compared with published wetting, mostly read at second hand (Harding 1970, Ogino 1973, Li 1992, Gladkikh 2015, and others). Nearly all is of liquid drops, whose works were divided by 0.78, the median ratio of the liquids' measured tensions to the calculated surface energies. On 46 pairs, changes were 0.73 J/m² off, against 0.84 for predicting none, but changes of substrate alone were no better than predicting none, and Fe, Co and Ni on silica came out about 1 J/m² too low. So the least change is supported only for a change of metal. A single contact angle, fitted to all pairs, does better, at 0.60. Pairs that reacted in the laboratory were left out, though some are allowed here, such as Ti on MgO. The angle was not scored, and the height and the barrier are unchecked. Three pairs that were found later, on Y₂O₃ and BaTiO₃, were missed by 0.4 to 0.6 J/m², and leave those figures nearly as they are. Only 16 of the listed crystals were compared, so the rest are unchecked, as are films of Sb, Bi and compounds.", "properties": {"work of adhesion": {"bar": "missed, with an error in a change of 0.73 J/m² where at most 0.45 was allowed, and 73% of signs right where 80% were needed", "least_change_taken_as_resolved": "0.8 J/m²"}}, "failed": {"a work of adhesion's change between two substrates": "an error in a change of 0.68 J/m², against a bar of 0.45 and 0.60 for predicting no change"}}, "work_of_adhesion_J_per_m2": 0.72, "work_to_part_J_per_m2": 0.72, "work_to_part_before_sides_relax_J_per_m2": 0.78, "work_to_part_by_PET_MAD_J_per_m2": 0.32, "contact_angle_degrees": 115, "metal_surface_energy_J_per_m2": 1.22, "ceramic_surface_energy_mean_of_both_faces_J_per_m2": 0.92, "first_layer_above_highest_ceramic_atom_angstrom": 2.17, "first_layer_to_nearest_ceramic_atom": {"Au–O": {"least_angstrom": 2.43, "mean_angstrom": 3.0}, "Au–La": {"least_angstrom": 3.17, "mean_angstrom": 3.67}, "Au–Si": {"least_angstrom": 3.35, "mean_angstrom": 4.09}}, "in_the_top_angstrom_of_a_cell_of_the_bare_face": "5 O and 2 La", "area_angstrom2": 144.9, "film_principal_strains": [0.0296, -0.0337], "angle_as_laid_between_film_shortest_in_plane_bond_and_face_shortest_repeat_degrees": 0.0, "k_mesh": [3, 2, 1], "electron_barrier_with_HSE06_edges_eV": 3.56, "ceramic_HSE06_gap_on_its_mesh_eV": 6.28, "barrier_range_over_the_middle_atoms_eV": 0.37, "barrier_definition": "The bulk's HSE06 conduction edge, lined up on the electrostatic potential at the slab's middle atoms, less the slab's r²SCAN+rVV10 Fermi level. The range is the span of those atoms' line-ups. That span is between single sites of a thin, relaxed slab, and isn't the mean's error. In 173 test designs the innermost atoms alone moved the mean by at most about 0.25 eV.", "bulk_HSE06_and_r2SCAN_edges_seconds_on_16_CPUs": 377, "crystals": ["La₂SiO₅ is indexed in P21/c, with a = 9.288 Å, b = 7.463 Å, c = 7.031 Å, β = 108.5°, as DFT relaxed it. It started from the Materials Project's entry mp-5152, which PET-MAD relaxed first."], "structure_relaxed_by_PET_MAD": {"cell_angstrom": [[-9.705, 0.0, 0.0], [0.0, -14.926, 0.0], [0.0, 0.0, 32.336]], "elements": ["O", "O", "O", "O", "O", "O", "O", "O", "O", "O", "La", "La", "La", "La", "Si", "Si", "Si", "Si", "La", "La", "La", "La", "O", "O", "O", "O", "O", "O", "O", "O", "O", "O", "O", "O", "O", "O", "O", "O", "O", "O", "O", "O", "La", "La", "La", "La", "Si", "Si", "Si", "Si", "La", "La", "La", "La", "O", "O", "O", "O", "O", "O", "O", "O", "O", "O", "O", "O", "O", "O", "O", "O", "O", "O", "O", "O", "La", "La", "La", "La", "Si", "Si", "Si", "Si", "La", "La", "La", "La", "O", "O", "O", "O", "O", "O", "O", "O", "O", "O", "O", "O", "O", "O", "O", "O", "O", "O", "O", "O", "La", "La", "La", "La", "Si", "Si", "Si", "Si", "La", "La", "La", "La", "O", "O", "O", "O", "O", "O", "O", "O", "O", "O", "Au", "Au", "Au", "Au", "Au", "Au", "Au", "Au", "Au", "Au", "Au", "Au", "Au", "Au", "Au", "Au", "Au", "Au", "Au", "Au", "Au", "Au", "Au", "Au", "Au", "Au", "Au", "Au", "Au", "Au", "Au", "Au", "Au", "Au", "Au", "Au", "Au", "Au", "Au", "Au", "Au", "Au", "Au", "Au", "Au", "Au", "Au", "Au", "Au", "Au", "Au", "Au", "Au", "Au", "Au", "Au", "Au", "Au", "Au", "Au", "Au", "Au", "Au", "Au", "Au", "Au", "Au", "Au", "Au", "Au", "Au", "Au", "Au", "Au", "Au", "Au", "Au", "Au", "Au", "Au"], "positions_angstrom": [[-1.15, -6.846, 5.5], [-1.15, -14.309, 5.5], [-4.599, -3.569, 5.762], [-4.599, -11.032, 5.762], [-7.136, -4.725, 5.928], [-7.136, -12.188, 5.928], [-2.465, -1.864, 6.047], [-2.465, -9.327, 6.047], [-7.154, -0.92, 6.165], [-7.154, -8.383, 6.165], [-2.511, -4.778, 6.361], [-2.511, -12.241, 6.361], [-8.574, -6.558, 6.425], [-8.574, -14.021, 6.425], [-1.699, -0.537, 6.542], [-1.699, -8.0, 6.542], [-5.698, -4.396, 6.633], [-5.698, -11.859, 6.633], [-8.412, -2.763, 6.858], [-8.412, -10.226, 6.858], [-4.842, -1.312, 6.825], [-4.842, -8.775, 6.825], [-0.263, -4.585, 7.126], [-0.263, -12.048, 7.126], [-4.922, -5.688, 7.206], [-4.922, -13.15, 7.206], [-0.341, -0.945, 7.402], [-0.341, -8.408, 7.402], [-2.771, -7.141, 7.454], [-2.771, -14.604, 7.454], [-6.142, -3.252, 7.765], [-6.142, -10.715, 7.765], [-2.663, -4.26, 8.635], [-2.663, -11.723, 8.635], [-6.057, -0.319, 8.937], [-6.057, -7.782, 8.937], [-8.469, -6.477, 8.927], [-8.469, -13.94, 8.927], [-3.936, -1.86, 9.116], [-3.936, -9.323, 9.116], [-8.627, -2.799, 9.195], [-8.627, -10.262, 9.195], [-3.975, -6.371, 9.443], [-3.975, -13.834, 9.443], [-0.358, -4.665, 9.576], [-0.358, -12.128, 9.576], [-3.194, -3.145, 9.734], [-3.194, -10.608, 9.734], [-7.126, -6.886, 9.789], [-7.126, -14.349, 9.789], [-0.274, -0.926, 9.946], [-0.274, -8.388, 9.946], [-6.35, -2.574, 10.086], [-6.35, -10.037, 10.086], [-1.666, -6.518, 10.34], [-1.666, -13.981, 10.34], [-6.379, -5.594, 10.385], [-6.379, -13.058, 10.385], [-1.83, -2.76, 10.556], [-1.83, -10.223, 10.556], [-4.241, -4.008, 10.637], [-4.241, -11.471, 10.637], [-7.688, -0.508, 10.896], [-7.688, -7.971, 10.896], [-4.081, -6.954, 11.826], [-4.093, -14.436, 11.818], [-7.586, -3.438, 12.095], [-7.582, -10.902, 12.079], [-0.278, -4.686, 12.176], [-0.276, -12.156, 12.159], [-5.406, -1.87, 12.306], [-5.394, -9.32, 12.296], [-0.444, -0.948, 12.37], [-0.452, -8.408, 12.37], [-5.45, -4.874, 12.67], [-5.453, -12.345, 12.649], [-1.821, -6.52, 12.815], [-1.833, -13.986, 12.794], [-4.674, -0.583, 12.933], [-4.67, -8.032, 12.93], [-8.628, -4.297, 13.015], [-8.625, -11.764, 12.994], [-1.768, -2.776, 13.215], [-1.773, -10.242, 13.194], [-7.861, -1.076, 13.282], [-7.862, -8.534, 13.291], [-3.168, -4.66, 13.57], [-3.18, -12.132, 13.536], [-7.879, -5.58, 13.621], [-7.87, -13.05, 13.59], [-3.35, -0.977, 13.816], [-3.345, -8.428, 13.816], [-5.761, -7.138, 13.749], [-5.766, -14.616, 13.752], [-9.165, -3.195, 14.117], [-9.162, -10.664, 14.094], [-5.653, -4.22, 14.943], [-5.65, -11.695, 14.917], [-9.047, -0.261, 15.23], [-9.032, -7.745, 15.233], [-1.763, -6.51, 15.355], [-1.793, -13.975, 15.306], [-6.931, -1.798, 15.476], [-6.887, -9.25, 15.425], [-1.832, -2.792, 15.636], [-1.859, -10.311, 15.592], [-6.953, -6.202, 15.931], [-6.94, -13.645, 15.897], [-3.358, -4.682, 15.981], [-3.375, -12.149, 15.943], [-6.123, -3.07, 16.037], [-6.11, -10.526, 16.003], [-0.389, -6.923, 16.168], [-0.398, -14.296, 16.113], [-3.229, -0.878, 16.414], [-3.238, -8.358, 16.387], [-9.302, -2.646, 16.452], [-9.337, -10.256, 16.441], [-4.671, -6.52, 16.501], [-4.683, -14.004, 16.49], [-9.342, -5.607, 16.716], [-9.37, -12.924, 16.526], [-4.701, -2.706, 16.739], [-4.684, -10.183, 16.702], [-7.194, -3.919, 16.93], [-7.175, -11.369, 16.9], [-0.867, -0.468, 17.244], [-0.907, -8.096, 17.203], [-14.736, -8.796, 19.602], [-9.875, -8.784, 19.622], [-7.452, -10.285, 19.608], [-14.742, -11.794, 19.61], [-12.321, -10.304, 19.564], [-9.889, -11.77, 19.571], [-7.46, -13.297, 19.588], [-14.743, -14.76, 19.562], [-12.323, -13.245, 19.546], [-9.898, -14.766, 19.616], [-7.464, -16.259, 19.581], [-14.724, -17.744, 19.602], [-12.334, -16.268, 19.667], [-9.901, -17.78, 19.642], [-7.437, -19.233, 19.591], [-14.731, -5.81, 19.534], [-12.311, -19.262, 19.518], [-9.868, -5.788, 19.567], [-7.434, -7.295, 19.532], [-12.328, -7.286, 19.625], [-15.513, -7.3, 22.039], [-10.656, -7.291, 22.036], [-8.234, -8.788, 22.026], [-15.513, -10.289, 22.045], [-13.082, -8.8, 22.04], [-10.659, -10.285, 22.036], [-8.236, -11.785, 22.032], [-15.519, -13.278, 22.044], [-13.084, -11.781, 22.056], [-10.664, -13.274, 22.021], [-8.249, -14.77, 22.032], [-15.507, -16.256, 22.038], [-13.09, -14.752, 22.04], [-10.665, -16.267, 22.067], [-8.226, -17.757, 22.046], [-15.509, -19.253, 22.017], [-13.086, -17.774, 22.058], [-10.666, -19.262, 22.051], [-8.228, -5.81, 22.011], [-13.092, -5.81, 22.042], [-6.594, -5.817, 24.469], [-11.447, -5.817, 24.469], [-9.021, -7.309, 24.469], [-6.594, -8.802, 24.469], [-13.873, -7.309, 24.469], [-11.447, -8.802, 24.469], [-9.021, -10.294, 24.469], [-6.594, -11.787, 24.469], [-13.873, -10.294, 24.469], [-11.447, -11.787, 24.469], [-9.021, -13.28, 24.469], [-6.594, -14.772, 24.469], [-13.873, -13.28, 24.469], [-11.447, -14.772, 24.469], [-9.021, -16.265, 24.469], [-6.594, -17.757, 24.469], [-13.873, -16.265, 24.469], [-11.447, -17.757, 24.469], [-9.021, -19.25, 24.469], [-13.873, -19.25, 24.469], [-14.682, -8.802, 26.836], [-9.829, -8.802, 26.836], [-7.403, -10.294, 26.836], [-14.682, -11.787, 26.836], [-12.256, -10.294, 26.836], [-9.829, -11.787, 26.836], [-7.403, -13.28, 26.836], [-14.682, -14.772, 26.836], [-12.256, -13.28, 26.836], [-9.829, -14.772, 26.836], [-7.403, -16.265, 26.836], [-14.682, -17.757, 26.836], [-12.256, -16.265, 26.836], [-9.829, -17.757, 26.836], [-7.403, -19.25, 26.836], [-14.682, -5.817, 26.836], [-12.256, -19.25, 26.836], [-9.829, -5.817, 26.836], [-7.403, -7.309, 26.836], [-12.256, -7.309, 26.836]]}, "structure_relaxed_by_DFT": {"cell_angstrom": [[-9.705, 0.0, 0.0], [0.0, -14.926, 0.0], [0.0, 0.0, 32.336]], "elements": ["O", "O", "O", "O", "O", "O", "O", "O", "O", "O", "La", "La", "La", "La", "Si", "Si", "Si", "Si", "La", "La", "La", "La", "O", "O", "O", "O", "O", "O", "O", "O", "O", "O", "O", "O", "O", "O", "O", "O", "O", "O", "O", "O", "La", "La", "La", "La", "Si", "Si", "Si", "Si", "La", "La", "La", "La", "O", "O", "O", "O", "O", "O", "O", "O", "O", "O", "O", "O", "O", "O", "O", "O", "O", "O", "O", "O", "La", "La", "La", "La", "Si", "Si", "Si", "Si", "La", "La", "La", "La", "O", "O", "O", "O", "O", "O", "O", "O", "O", "O", "O", "O", "O", "O", "O", "O", "O", "O", "O", "O", "La", "La", "La", "La", "Si", "Si", "Si", "Si", "La", "La", "La", "La", "O", "O", "O", "O", "O", "O", "O", "O", "O", "O", "Au", "Au", "Au", "Au", "Au", "Au", "Au", "Au", "Au", "Au", "Au", "Au", "Au", "Au", "Au", "Au", "Au", "Au", "Au", "Au", "Au", "Au", "Au", "Au", "Au", "Au", "Au", "Au", "Au", "Au", "Au", "Au", "Au", "Au", "Au", "Au", "Au", "Au", "Au", "Au", "Au", "Au", "Au", "Au", "Au", "Au", "Au", "Au", "Au", "Au", "Au", "Au", "Au", "Au", "Au", "Au", "Au", "Au", "Au", "Au", "Au", "Au", "Au", "Au", "Au", "Au", "Au", "Au", "Au", "Au", "Au", "Au", "Au", "Au", "Au", "Au", "Au", "Au", "Au", "Au"], "positions_angstrom": [[-1.15, -6.846, 5.5], [-1.15, -14.309, 5.5], [-4.599, -3.569, 5.762], [-4.599, -11.032, 5.762], [-7.136, -4.725, 5.928], [-7.136, -12.188, 5.928], [-2.465, -1.864, 6.047], [-2.465, -9.327, 6.047], [-7.154, -0.92, 6.165], [-7.154, -8.383, 6.165], [-2.511, -4.778, 6.361], [-2.511, -12.241, 6.361], [-8.574, -6.558, 6.425], [-8.574, -14.021, 6.425], [-1.699, -0.537, 6.542], [-1.699, -8.0, 6.542], [-5.698, -4.396, 6.633], [-5.698, -11.859, 6.633], [-8.412, -2.763, 6.858], [-8.412, -10.226, 6.858], [-4.842, -1.312, 6.825], [-4.842, -8.775, 6.825], [-0.263, -4.585, 7.126], [-0.263, -12.048, 7.126], [-4.922, -5.688, 7.206], [-4.922, -13.15, 7.206], [-0.341, -0.945, 7.402], [-0.341, -8.408, 7.402], [-2.771, -7.141, 7.454], [-2.771, -14.604, 7.454], [-6.142, -3.252, 7.765], [-6.142, -10.715, 7.765], [-2.663, -4.26, 8.635], [-2.663, -11.723, 8.635], [-6.057, -0.319, 8.937], [-6.057, -7.782, 8.937], [-8.469, -6.477, 8.927], [-8.469, -13.94, 8.927], [-3.936, -1.86, 9.116], [-3.936, -9.323, 9.116], [-8.627, -2.799, 9.195], [-8.627, -10.262, 9.195], [-3.975, -6.371, 9.443], [-3.975, -13.834, 9.443], [-0.358, -4.665, 9.576], [-0.358, -12.128, 9.576], [-3.194, -3.145, 9.734], [-3.194, -10.608, 9.734], [-7.126, -6.886, 9.789], [-7.126, -14.349, 9.789], [-0.274, -0.926, 9.946], [-0.274, -8.388, 9.946], [-6.35, -2.574, 10.086], [-6.35, -10.037, 10.086], [-1.666, -6.518, 10.34], [-1.666, -13.981, 10.34], [-6.379, -5.594, 10.385], [-6.379, -13.058, 10.385], [-1.83, -2.76, 10.556], [-1.83, -10.223, 10.556], [-4.241, -4.008, 10.637], [-4.241, -11.471, 10.637], [-7.688, -0.508, 10.896], [-7.688, -7.971, 10.896], [-4.098, -6.969, 11.843], [-4.114, -14.462, 11.826], [-7.581, -3.453, 12.102], [-7.575, -10.933, 12.08], [-0.277, -4.707, 12.193], [-0.282, -12.189, 12.147], [-5.448, -1.888, 12.349], [-5.42, -9.343, 12.343], [-0.443, -0.947, 12.385], [-0.453, -8.412, 12.377], [-5.457, -4.897, 12.651], [-5.465, -12.366, 12.628], [-1.826, -6.54, 12.786], [-1.858, -14.001, 12.744], [-4.686, -0.605, 12.944], [-4.678, -8.051, 12.945], [-8.622, -4.309, 13.021], [-8.627, -11.802, 12.975], [-1.754, -2.804, 13.153], [-1.773, -10.273, 13.127], [-7.85, -1.091, 13.241], [-7.857, -8.582, 13.259], [-3.163, -4.673, 13.584], [-3.201, -12.136, 13.529], [-7.865, -5.58, 13.646], [-7.874, -13.084, 13.587], [-3.353, -1.015, 13.811], [-3.337, -8.445, 13.817], [-5.755, -7.161, 13.794], [-5.755, -14.628, 13.792], [-9.166, -3.193, 14.114], [-9.176, -10.688, 14.061], [-5.646, -4.234, 14.968], [-5.668, -11.724, 14.949], [-9.017, -0.244, 15.267], [-9.022, -7.745, 15.222], [-1.738, -6.507, 15.401], [-1.794, -13.972, 15.252], [-6.927, -1.799, 15.495], [-6.924, -9.286, 15.465], [-1.831, -2.802, 15.635], [-1.885, -10.353, 15.559], [-6.941, -6.25, 15.916], [-6.924, -13.686, 15.895], [-3.349, -4.684, 15.952], [-3.379, -12.152, 15.898], [-6.139, -3.091, 16.046], [-6.123, -10.553, 16.032], [-0.379, -6.991, 16.195], [-0.41, -14.257, 16.08], [-3.23, -0.903, 16.331], [-3.237, -8.393, 16.32], [-9.303, -2.524, 16.4], [-9.342, -10.3, 16.372], [-4.674, -6.529, 16.569], [-4.687, -14.044, 16.549], [-9.319, -5.759, 16.907], [-9.411, -12.88, 16.519], [-4.732, -2.726, 16.792], [-4.695, -10.186, 16.72], [-7.245, -3.936, 16.916], [-7.164, -11.398, 16.961], [-0.905, -0.43, 17.206], [-0.917, -8.213, 17.168], [-14.683, -8.815, 19.403], [-9.835, -8.787, 19.439], [-7.425, -10.302, 19.393], [-14.708, -11.798, 19.42], [-12.281, -10.314, 19.379], [-9.877, -11.793, 19.388], [-7.435, -13.294, 19.404], [-14.705, -14.728, 19.273], [-12.297, -13.243, 19.358], [-9.857, -14.76, 19.437], [-7.425, -16.224, 19.346], [-14.663, -17.701, 19.362], [-12.29, -16.263, 19.517], [-9.86, -17.766, 19.501], [-7.353, -19.195, 19.337], [-14.677, -5.851, 19.245], [-12.263, -19.254, 19.325], [-9.788, -5.759, 19.291], [-7.378, -7.339, 19.349], [-12.277, -7.265, 19.453], [-15.476, -7.293, 21.784], [-10.606, -7.264, 21.77], [-8.202, -8.788, 21.776], [-15.49, -10.29, 21.792], [-13.046, -8.796, 21.789], [-10.63, -10.275, 21.791], [-8.213, -11.786, 21.784], [-15.496, -13.284, 21.787], [-13.059, -11.779, 21.811], [-10.64, -13.287, 21.786], [-8.221, -14.784, 21.789], [-15.465, -16.254, 21.75], [-13.08, -14.741, 21.782], [-10.638, -16.271, 21.841], [-8.168, -17.764, 21.786], [-15.475, -19.265, 21.709], [-13.066, -17.793, 21.808], [-10.628, -19.288, 21.788], [-8.189, -5.796, 21.716], [-13.077, -5.801, 21.784], [-6.571, -5.815, 24.151], [-11.423, -5.815, 24.151], [-8.997, -7.308, 24.151], [-6.571, -8.8, 24.151], [-13.849, -7.308, 24.151], [-11.423, -8.8, 24.151], [-8.997, -10.293, 24.151], [-6.571, -11.785, 24.151], [-13.849, -10.293, 24.151], [-11.423, -11.785, 24.151], [-8.997, -13.278, 24.151], [-6.571, -14.771, 24.151], [-13.849, -13.278, 24.151], [-11.423, -14.771, 24.151], [-8.997, -16.263, 24.151], [-6.571, -17.756, 24.151], [-13.849, -16.263, 24.151], [-11.423, -17.756, 24.151], [-8.997, -19.248, 24.151], [-13.849, -19.248, 24.151], [-14.658, -8.8, 26.518], [-9.806, -8.8, 26.518], [-7.38, -10.293, 26.518], [-14.658, -11.785, 26.518], [-12.232, -10.293, 26.518], [-9.806, -11.785, 26.518], [-7.38, -13.278, 26.518], [-14.658, -14.771, 26.518], [-12.232, -13.278, 26.518], [-9.806, -14.771, 26.518], [-7.38, -16.263, 26.518], [-14.658, -17.756, 26.518], [-12.232, -16.263, 26.518], [-9.806, -17.756, 26.518], [-7.38, -19.248, 26.518], [-14.658, -5.815, 26.518], [-12.232, -19.248, 26.518], [-9.806, -5.815, 26.518], [-7.38, -7.308, 26.518], [-12.232, -7.308, 26.518]]}, "run_times": ["search of a film's placings with PET-MAD (208 atoms): 135 s on 16 vCPUs (AMD EPYC).", "r²SCAN+rVV10 relaxation of a slab, 5 runs (80 to 208 atoms): 141 to 1,745 s each on 16 vCPUs (AMD EPYC, Intel Xeon).", "r²SCAN+rVV10 levels of a slab (208 atoms): 315 s on 16 vCPUs (AMD EPYC)."]}